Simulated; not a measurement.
{"material": "amorphous SiO₂/largely crystalline HfO₂ with an oxide layer of 75% Sn and 25% Sc", "family": "dipole layers between amorphous silica and largely crystalline hafnia", "design": {"dopant": "Sc", "codopant": "Sn", "share": 75}, "added_cations_1e14_per_cm2": {"Sc": 1.81, "Sn": 5.44}, "method": "Learned potentials made this structure. NEP89 quenched the two films, and PET-MAD relaxed them, and then, with every mass set to 25 u, melted the middle of the stack at 5000 K, held it at 3200 K for 4.5 ps, cooled it to 1400 K in 9 ps and then to 100 K, and relaxed it. r²SCAN at 500 eV (PAW, Γ point, dipole correction) then relaxed it for up to 12 steps, towards 0.12 eV/Å. Atoms tagged 0 stayed where the potentials put them, and those tagged 2 moved as one body. The undoped stacks' and crystalline oxides' values were calculated beforehand in the DFT code, with the same PAW files. A threshold shift is the vacuum step of a blank, which is the same stack with a layer of HfO₂, less this stack's.", "check_against_measurements": "This method missed its check: for six elements, differences between mean shifts were 0.32 V off, where 0.25 was allowed and predicting no change gives 0.44. That supports a large change's direction, and not its size. The other quantities are unchecked. Measured with Sc alone, in other stacks: −0.05 V for a whole film of its oxide, with fixed charge taken out (Adachi et al., ECS Transactions 11(4), 157, 2007). No measured shift was compared for Sn.", "limits": "There is no silicon channel, gate metal or fixed charge, and the layer was put at the interface by hand. The potentials have no explicit long-range electrostatics. PET-MAD's energies favour large dipoles more than r²SCAN's do, so it probably exaggerates differences between layers. The slab's free faces can set its gap. The melt's height is fixed by an assumed volume for each oxide, which the added thickness mostly repeats.", "note": "This is one small glass. Its step scatters from glass to glass by 0.6 to 1.2 V, depending on the layer, so only the mean of many is a prediction. A state's shares are as the DFT code divides it among the atoms, and another division would give other shares.", "zero_of_the_shifts": "The blank only adds HfO₂ to HfO₂, which should shift nothing, yet its vacuum step lies 0.26 ± 0.05 V from that of the stack with no layer, for an unknown cause. So the zero of these shifts is unsure by about that much, and those from the blank were mostly more negative than the measured ones. This layer's mean shift is negative from the blank and positive from the stack with no layer, so the calculation doesn't show which way it moves a threshold.", "threshold_shift_of_all_cells_V": {"mean": -0.063, "standard_error": 0.071, "cells": 120, "mean_from_the_stack_with_no_layer": 0.221}, "r2SCAN": {"vacuum_step_hafnia_less_silica_eV": -1.425, "slab_gap_eV": 2.995, "highest_filled_state_shares": {"O": 0.96, "Si": 0.0, "Hf": 0.02, "Sn": 0.01, "Sc": 0.0}, "lowest_empty_state_shares": {"O": 0.58, "Si": 0.04, "Hf": 0.03, "Sn": 0.3, "Sc": 0.05}, "threshold_shift_V": -0.436, "largest_force_left_eV_per_angstrom": 1.045, "dopants": {"Sc": {"effective_coordination_number": 3.79, "oxygen_bond_angstrom": 2.027, "share_of_its_oxygens_on_Si": 0.12, "share_of_its_oxygens_on_Hf": 0.62}, "Sn": {"effective_coordination_number": 4.81, "oxygen_bond_angstrom": 2.026, "share_of_its_oxygens_on_Si": 0.36, "share_of_its_oxygens_on_Hf": 0.52}}, "Si_O_Si_bridges": 42, "oxygens_on_one_Si": 12, "O_O_bonds": 0}, "structure_from_the_learned_potentials": {"cell_angstrom": [10.5, 10.5, 29.0], "elements": "O O O O Si O Si O O O O O Si O O Si Si Si O Si Si O O O Si O Si O O Si O O O Si O O O O O Si Si O O Si O O O O O Si Si O O O O O O Si Si O Si O O O Si Si O O Si O O Si O Hf Hf O O O O O O O O O O O O Hf O O Hf Hf O O O Hf Hf O O Hf O Hf Hf O Hf Hf Hf Hf O O Hf O Hf O O O O O O O O O O Hf O O O O Hf Hf Hf Hf O O O O Hf O Hf O O Hf O O O Sn O O O Sn O O Sn Sc O O O Sn Sn O Sn O O Sc O O O", "tags": "01001111001000010100011011110001001000001110110010001011111100011010110121211222221112211222122211121112112111222212111121112122211212222221211111111111111111111111111", "positions_angstrom": [[7.958, 3.794, 7.684], [6.015, 8.707, 10.229], [5.118, 6.359, 5.384], [9.864, 5.05, 6.133], [2.863, 9.797, 9.53], [0.952, 2.916, 9.932], [4.434, 3.82, 10.294], [3.216, 5.657, 13.584], [9.252, 0.925, 7.835], [0.346, 1.408, 5.702], [9.476, 4.999, 11.824], [6.62, 9.999, 7.698], [1.799, 3.466, 8.646], [5.679, 4.941, 7.473], [5.818, 0.955, 5.525], [9.998, 7.62, 13.679], [1.825, 1.175, 6.38], [5.398, 8.921, 11.787], [1.164, 7.209, 6.591], [4.845, 2.131, 6.076], [5.746, 4.946, 5.84], [5.988, 3.734, 9.721], [6.889, 1.928, 12.143], [1.703, 10.051, 6.386], [1.133, 1.377, 10.49], [4.519, 7.58, 12.154], [8.231, 6.038, 11.807], [8.567, 3.598, 13.918], [5.318, 7.782, 7.714], [0.31, 5.913, 7.165], [3.46, 8.271, 6.039], [4.217, 2.57, 11.254], [8.858, 8.914, 8.864], [5.643, 9.071, 8.647], [2.18, 6.527, 11.387], [2.117, 8.838, 8.464], [7.311, 4.863, 5.375], [4.976, 3.59, 5.324], [1.847, 2.175, 7.668], [2.095, 8.552, 6.866], [9.321, 7.461, 9.444], [2.376, 9.063, 10.907], [8.041, 0.619, 10.248], [9.296, 1.217, 6.206], [8.682, 7.271, 12.794], [3.309, 3.863, 9.126], [4.357, 10.012, 8.965], [9.771, 6.56, 8.19], [8.166, 6.68, 10.306], [6.4, 3.652, 8.157], [5.002, 7.804, 6.114], [8.697, 2.614, 5.63], [0.078, 7.708, 10.413], [8.28, 0.032, 5.656], [0.001, 0.289, 10.042], [0.774, 8.256, 12.852], [4.373, 5.152, 11.2], [9.132, 0.025, 9.191], [8.31, 1.248, 11.737], [10.378, 6.266, 14.496], [6.719, 10.214, 6.061], [3.318, 1.574, 5.802], [5.481, 2.404, 7.586], [1.579, 1.244, 12.046], [1.359, 7.902, 11.34], [8.514, 4.124, 6.188], [2.442, 0.824, 9.696], [6.064, 8.851, 5.436], [9.75, 3.67, 12.711], [6.898, 5.29, 12.393], [1.253, 4.799, 7.897], [3.613, 6.234, 12.12], [6.49, 2.362, 21.853], [9.228, 9.164, 19.504], [7.955, 2.359, 23.245], [7.782, 3.906, 16.487], [0.021, 4.226, 20.024], [1.237, 5.862, 21.856], [1.238, 9.366, 21.852], [1.24, 2.365, 21.862], [9.213, 9.375, 21.655], [4.001, 7.616, 23.611], [2.417, 9.173, 18.387], [4.832, 2.885, 13.954], [5.197, 9.426, 17.915], [6.808, 4.107, 23.675], [3.964, 9.376, 21.656], [1.278, 0.486, 18.195], [3.0, 1.452, 17.523], [4.0, 4.114, 23.622], [5.377, 7.61, 22.146], [7.96, 5.859, 23.244], [0.434, 2.514, 18.208], [1.563, 7.615, 23.664], [9.216, 2.363, 21.663], [5.371, 0.612, 22.145], [6.532, 4.114, 18.091], [8.8, 0.234, 12.879], [7.919, 1.006, 15.519], [0.122, 0.615, 22.147], [5.183, 0.666, 20.012], [6.659, 7.903, 17.77], [4.02, 9.529, 19.511], [6.813, 7.61, 23.671], [4.02, 5.766, 19.49], [6.583, 0.48, 17.18], [7.96, 9.364, 23.241], [3.942, 2.232, 19.383], [10.21, 0.566, 19.87], [0.292, 0.892, 16.15], [2.71, 5.862, 23.241], [6.487, 9.361, 21.856], [2.708, 2.363, 23.25], [9.247, 4.114, 23.618], [2.894, 3.957, 18.962], [1.556, 0.612, 23.674], [2.556, 0.758, 19.803], [5.217, 4.063, 19.979], [2.253, 6.36, 18.686], [8.05, 4.21, 19.371], [9.247, 0.611, 23.62], [10.412, 7.559, 20.085], [5.455, 2.44, 17.854], [9.299, 5.914, 19.575], [6.804, 0.612, 23.67], [9.552, 8.861, 14.631], [3.998, 0.615, 23.618], [1.559, 4.116, 23.676], [0.125, 7.615, 22.143], [9.416, 2.525, 19.528], [7.738, 9.777, 14.332], [0.124, 4.112, 22.15], [7.619, 9.704, 18.532], [9.214, 5.865, 21.659], [9.252, 7.616, 23.612], [3.967, 5.86, 21.659], [2.709, 9.367, 23.24], [3.965, 2.367, 21.664], [5.372, 4.108, 22.15], [10.227, 5.922, 17.767], [6.488, 5.858, 21.859], [1.391, 4.466, 17.7], [4.82, 7.642, 19.967], [8.246, 1.824, 18.021], [5.478, 5.871, 18.034], [3.542, 1.33, 12.562], [4.48, 10.258, 11.876], [9.476, 2.413, 11.715], [10.48, 9.176, 17.949], [1.661, 4.948, 14.591], [6.961, 9.177, 16.115], [7.674, 6.679, 16.599], [1.399, 7.727, 17.376], [9.036, 5.492, 16.006], [5.279, 0.796, 15.737], [2.638, 3.687, 15.956], [7.924, 7.365, 19.315], [6.588, 3.499, 13.232], [3.802, 2.046, 15.752], [1.654, 8.841, 15.73], [9.279, 2.307, 16.242], [2.753, 0.972, 14.372], [10.485, 3.938, 16.062], [0.963, 10.209, 14.683], [0.727, 3.704, 13.347], [1.838, 5.996, 16.299], [6.518, 9.093, 12.942]]}, "structure_after_r2SCAN": {"cell_angstrom": [10.5, 10.5, 29.0], "elements": "O O O O Si O Si O O O O O Si O O Si Si Si O Si Si O O O Si O Si O O Si O O O Si O O O O O Si Si O O Si O O O O O Si Si O O O O O O Si Si O Si O O O Si Si O O Si O O Si O Hf Hf O O O O O O O O O O O O Hf O O Hf Hf O O O Hf Hf O O Hf O Hf Hf O Hf Hf Hf Hf O O Hf O Hf O O O O O O O O O O Hf O O O O Hf Hf Hf Hf O O O O Hf O Hf O O Hf O O O Sn O O O Sn O O Sn Sc O O O Sn Sn O Sn O O Sc O O O", "tags": "01001111001000010100011011110001001000001110110010001011111100011010110121211222221112211222122211121112112111222212111121112122211212222221211111111111111111111111111", "positions_angstrom": [[7.958, 3.794, 7.684], [6.168, 8.7, 10.135], [5.118, 6.359, 5.384], [9.864, 5.05, 6.133], [2.859, 9.842, 9.503], [0.972, 2.924, 9.932], [4.486, 3.853, 10.29], [3.576, 5.7, 13.385], [9.252, 0.925, 7.835], [0.346, 1.408, 5.702], [9.716, 4.906, 11.746], [6.62, 9.999, 7.698], [1.799, 3.466, 8.646], [5.679, 4.941, 7.473], [5.818, 0.955, 5.525], [10.227, 7.673, 13.599], [1.825, 1.175, 6.38], [5.586, 8.961, 11.672], [1.164, 7.209, 6.591], [4.845, 2.131, 6.076], [5.746, 4.946, 5.84], [6.017, 3.619, 9.72], [7.221, 2.07, 12.377], [1.703, 10.051, 6.386], [0.965, 1.392, 10.556], [4.64, 7.696, 12.036], [8.471, 5.953, 11.832], [9.219, 3.294, 13.826], [5.318, 7.782, 7.714], [0.31, 5.913, 7.165], [3.46, 8.271, 6.039], [4.172, 2.826, 11.487], [8.858, 8.914, 8.864], [5.643, 9.071, 8.647], [2.311, 6.561, 11.309], [2.117, 8.838, 8.464], [7.311, 4.863, 5.375], [4.976, 3.59, 5.324], [1.847, 2.175, 7.668], [2.095, 8.552, 6.866], [9.359, 7.468, 9.45], [2.49, 9.098, 10.89], [8.101, 0.67, 10.28], [9.296, 1.217, 6.206], [8.934, 7.238, 12.736], [3.319, 3.8, 9.15], [4.357, 10.012, 8.965], [9.771, 6.56, 8.19], [8.29, 6.615, 10.35], [6.4, 3.652, 8.157], [5.002, 7.804, 6.114], [8.697, 2.614, 5.63], [0.177, 7.727, 10.344], [8.28, 0.032, 5.656], [0.058, 0.214, 9.91], [0.933, 8.358, 12.741], [4.561, 5.345, 10.9], [9.113, 0.017, 9.176], [8.476, 1.258, 11.771], [10.719, 6.29, 14.305], [6.719, 10.214, 6.061], [3.318, 1.574, 5.802], [5.481, 2.404, 7.586], [1.459, 1.045, 12.098], [1.467, 7.915, 11.254], [8.514, 4.124, 6.188], [2.47, 0.879, 9.879], [6.064, 8.851, 5.436], [10.194, 3.578, 12.52], [7.276, 5.206, 12.611], [1.253, 4.799, 7.897], [3.816, 6.319, 11.931], [6.925, 2.633, 21.368], [9.597, 9.47, 19.088], [8.389, 2.631, 22.761], [7.891, 4.08, 15.767], [0.407, 4.59, 19.443], [1.672, 6.134, 21.371], [1.672, 9.638, 21.368], [1.674, 2.637, 21.378], [9.647, 9.647, 21.17], [4.436, 7.887, 23.127], [2.742, 9.338, 18.02], [5.256, 3.514, 14.396], [5.502, 9.687, 17.531], [7.242, 4.379, 23.19], [4.399, 9.648, 21.172], [1.657, 0.686, 17.779], [3.513, 1.524, 17.147], [4.434, 4.385, 23.138], [5.812, 7.882, 21.661], [8.394, 6.13, 22.76], [1.026, 2.665, 17.95], [1.997, 7.886, 23.18], [9.65, 2.634, 21.179], [5.806, 0.884, 21.66], [6.872, 4.505, 17.613], [9.084, 0.169, 12.782], [8.208, 1.018, 15.305], [0.556, 0.887, 21.663], [5.625, 0.922, 19.529], [6.861, 8.109, 17.74], [4.319, 9.817, 19.096], [7.247, 7.882, 23.186], [4.337, 6.0, 19.06], [6.814, 0.737, 16.93], [8.394, 9.635, 22.757], [4.37, 2.459, 18.923], [10.614, 0.822, 19.452], [0.662, 1.102, 15.752], [3.144, 6.134, 22.757], [6.921, 9.633, 21.371], [3.143, 2.635, 22.765], [9.682, 4.386, 23.134], [3.311, 4.184, 18.604], [1.99, 0.884, 23.189], [2.974, 0.981, 19.409], [5.664, 4.347, 19.476], [2.566, 6.59, 18.391], [8.419, 4.407, 18.893], [9.681, 0.883, 23.135], [10.761, 7.82, 19.595], [5.903, 2.651, 17.4], [9.48, 6.248, 19.041], [7.239, 0.884, 23.186], [9.725, 8.843, 14.579], [4.432, 0.887, 23.134], [1.993, 4.388, 23.192], [0.559, 7.886, 21.658], [9.864, 2.799, 19.059], [7.886, 9.773, 14.236], [0.558, 4.383, 21.666], [7.94, 10.002, 18.176], [9.649, 6.136, 21.174], [9.686, 7.888, 23.127], [4.401, 6.131, 21.174], [3.143, 9.638, 22.755], [4.399, 2.639, 21.179], [5.806, 4.38, 21.665], [10.62, 6.338, 17.353], [6.923, 6.13, 21.375], [1.713, 4.685, 17.493], [5.299, 7.909, 19.454], [8.709, 2.102, 17.57], [5.626, 6.141, 17.53], [3.471, 1.182, 12.144], [4.757, 10.348, 11.656], [9.802, 2.281, 11.537], [10.822, 9.476, 17.517], [2.072, 4.987, 14.374], [7.288, 8.948, 15.935], [8.128, 6.333, 17.267], [1.701, 7.915, 17.015], [9.406, 5.648, 15.791], [5.717, 0.804, 15.259], [2.766, 3.642, 15.7], [8.191, 7.818, 19.319], [7.065, 3.538, 13.698], [4.244, 2.151, 15.392], [1.971, 8.986, 15.348], [9.616, 2.387, 15.755], [3.103, 1.059, 14.076], [10.604, 4.123, 16.09], [1.21, 10.33, 14.301], [1.198, 3.742, 13.056], [2.268, 6.106, 16.021], [6.724, 9.091, 12.792]]}, "run_times": ["melt and quench of 2 cells with the learned potential PET-MAD, 64 runs (167 atoms): 2,119 to 5,516 s each on 4 vCPUs (AMD EPYC, Intel Xeon).", "r²SCAN relaxation, 127 runs (167 atoms): 116 to 1,240 s each on 16 vCPUs (AMD EPYC, Intel Xeon).", "HSE06 single point, 4 runs (167 atoms): 439 to 842 s each on 16 vCPUs (AMD EPYC, Intel Xeon)."]}